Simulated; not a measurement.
{"formula": "HgZnS2", "space_group": "Pmn2_1", "property": "point defect", "of": {"defect": "S on Hg's site"}, "method": {"name": "HSE06 supercell at one k-point, with the atoms held where r²SCAN left them after a search in PBEsol, and corrected for its size", "program": "VASP 6.6.1, with our DFT code for the band gap and the permittivities, and pydefect 0.10.1 for the correction"}, "notes": ["Charges from +4 to −2 were calculated, in a supercell of 48 atoms whose images lie 9.6 Å apart. There, at one mean-value k-point, away from Γ, VASP relaxed 28 defect structures with PBEsol, and then, with r²SCAN, the best at each charge that the defect held. A relaxation stops, often at its first step in the second functional, once it is predicted to gain under 4 meV more in the first or 8 meV in the second, and that gain is counted. One that runs out of steps may have up to 50 meV left. The size correction (after Kumagai and Oba) uses a static permittivity of 12.1 to 14.9 by axis.", "Only the nearest neighbours are listed, so longer bonds may be left out."], "caution": "Some of these results are doubtful; see the notes after them.", "values": {"host_band_gap_eV": 1.49, "stable_charges": [2, 1, 0, -2], "transition_levels": [{"charges": "+2/+1", "above_valence_band_eV": 0.42, "below_conduction_band_eV": 1.07}, {"charges": "+1/0", "above_valence_band_eV": 0.56, "below_conduction_band_eV": 0.94}, {"charges": "0/-2", "above_valence_band_eV": 1.33, "below_conduction_band_eV": 0.16}]}, "structure": {"cell": {"a": 3.957, "b": 7.012, "c": 6.495}, "sites": [["Hg", "2a", 0, 0.1002, 0], ["Zn", "2a", 0, 0.4212, 0.4962], ["S", "2a", 0, 0.1066, 0.6062], ["S", "2a", 0, 0.4409, 0.1331]], "relaxed_in": "r²SCAN", "starting_structure": "a calculated one from the Alexandria database"}, "ground_state": {"method": "r²SCAN", "program": "our DFT code", "energy_above_hull_meV_per_atom": 39, "magnetic_order": "none"}, "notes_on_the_results": {"notes": ["VASP then ran HSE06 on five of the defect's structures and on the perfect cell, with the atoms held. Those are the states that were stable in r²SCAN or might become so, and the hybrid hasn't tested any other charge. The valence-band top is the perfect cell's highest level, moved by r²SCAN's step from its k-point to the true top, and the gap of 1.5 eV is HSE06's by our DFT code. These values leave out spin–orbit coupling, which hardly changes the ground state's gap.", "As the Fermi level rises through the gap, the defect's charge goes from +2 to +1, then 0, then −2. (+2/+1) lies 0.42 eV above the valence-band top and 1.07 eV below the conduction-band bottom. (+1/0) lies 0.56 eV above the valence-band top and 0.94 eV below the conduction-band bottom. (0/−2) lies 1.33 eV above the valence-band top and 0.16 eV below the conduction-band bottom. It takes more than one electron at once (negative U), and there the charge −1 lies 0.14 eV higher.", "Counting from the valence-band top, the study from r²SCAN's energies, in the same gap, has (+2/+1) at 0.26 eV; (+1/0) at 0.57 eV; (0/−2) at 1.22 eV.", "At a charge of +2, it has 3 S at 2.08 to 2.12 Å, where Hg had 4 S at 2.55 Å (of which 1 S is now 3.12 Å away), and lies 0.5 Å off the site. At a charge of +1, with one unpaired electron and 69% of the atoms' spin on two S, it has 2 S at 2.05 Å, where Hg had 4 S at 2.55 Å (of which 2 S are now 2.83 to 3.12 Å away), and lies 0.7 Å off the site. At a charge of 0, it has 3 S at 2.14 to 2.75 Å, where Hg had 4 S at 2.55 Å (of which 1 S is now 3.46 Å away), and lies 1.0 Å off the site. At a charge of −2, it has 1 S at 2.05 Å and 1 Zn at 2.27 Å, where Hg had 4 S at 2.55 Å (of which 3 S are now 3.22 to 3.81 Å away), and lies 1.8 Å off the site, and one S atom has moved 0.9 Å away from the defect's site.", "That near the conduction-band bottom, and at so high a charge, (0/−2) may not lie in the gap at all, given the error of the correction for the cell's size.", "The charge +1 is stable by only 0.07 eV, which is within this method's error, so it may not be stable at all.", "The remaining notes are on the crystal's structure and ground state.", "Another structure of this formula, one built by analogy in space group P-4m2, lies 5 meV per atom below the crystal.", "Without spin–orbit coupling, a narrow gap in r²SCAN of a compound of Sb, Te, Hg or Tl can be too wide as well as too narrow."], "on_the_method": {"known_error": "This sort of defect wasn't checked systematically, but donors' levels deeper than 0.1 eV were 0.3 eV from measured ones on average, and anion vacancies' 0.5 eV."}}, "run_times": {"this_property": ["Our DFT code, r²SCAN single point (8 atoms, 54 k-points): 9 s on 4 vCPUs (Intel Xeon).", "Our DFT code, HSE06 single point (8 atoms, 108 k-points): 96 s on 16 vCPUs (Intel Xeon).", "Our DFT code, r²SCAN single point with band energies (8 atoms, 108 k-points, bands at 4 k-points): 12 s on 4 vCPUs (Intel Xeon).", "Our DFT code, r²SCAN DFPT Γ-point phonons, permittivity and Born charges with their ground state (8 atoms, 128 k-points, further k-points of its own for the field's response): 47 s on 16 vCPUs (Intel Xeon).", "pydefect, finite-size charge corrections, 30 runs: 2 to 3 s each on 4 vCPUs, summing to 61 s.", "Its runs, timed or not, include those on the perfect crystal, and the semilocal search for the defect's structures."]}}